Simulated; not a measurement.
{"formula": "SrB2S4", "space_group": "P2_1/c", "property": "point defect", "of": {"defect": "interstitial H"}, "method": {"name": "DD-RSH-CAM supercell at one k-point, with the atoms held where r²SCAN left them after a search in PBEsol, and corrected for its size", "program": "VASP 6.6.1, with our DFT code for the band gap and the permittivities, and pydefect 0.10.1 for the correction", "known_error": "Hydrogen's levels were 0.13 eV from measured ones on average in eight semiconductors, though in wide gaps it came out deep where a shallow state is also seen."}, "notes": ["Charges from +1 to −1 were calculated, in a supercell of 84 atoms whose images lie 10.3 Å apart. There, at one mean-value k-point, away from Γ, VASP relaxed eleven defect structures with PBEsol, and then, with r²SCAN, the best at each charge that the defect held. A relaxation stops, often at its first step in the second functional, once it is predicted to gain under 4 meV more in the first or 8 meV in the second, and that gain is counted. One that runs out of steps may have up to 50 meV left. The size correction (after Kumagai and Oba) uses a static permittivity of 8.4 to 10.9 by axis.", "VASP then ran DD-RSH-CAM on four of the defect's structures and on the perfect cell, with the atoms held. Those are the states that were stable in r²SCAN or might become so, and the hybrid hasn't tested any other charge. The valence-band top is the perfect cell's highest level, moved by r²SCAN's step from its k-point to the true top, and the gap of 4.5 eV is DD-RSH-CAM's by our DFT code. DD-RSH-CAM's share of exact exchange falls from 100% at short range to 21% at long range, which is the inverse of the crystal's electronic permittivity, and is half way between at 0.4 Å.", "Only its likeliest places were calculated, so a lower one may have been missed. Only the nearest neighbours are listed, so longer bonds may be left out.", "The remaining notes are on the crystal's structure and ground state.", "The gap in r²SCAN is typically 20 to 30% too narrow, by our tests."], "values": {"host_band_gap_eV": 4.49, "stable_charges": [1, -1], "transition_levels": [{"charges": "+1/-1", "above_valence_band_eV": 1.89, "below_conduction_band_eV": 2.6}]}, "structure": {"cell": {"a": 6.512, "b": 14.204, "c": 6.12, "beta": 109.98}, "sites": [["Sr", "4e", 0.1889, 0.1032, 0.3043], ["B", "4e", 0.2709, 0.7278, 0.8202], ["B", "4e", 0.4657, 0.5839, 0.5689], ["S", "4e", 0.0857, 0.7389, 0.0062], ["S", "4e", 0.2673, 0.0075, 0.8563], ["S", "4e", 0.3708, 0.5998, 0.8301], ["S", "4e", 0.4724, 0.1957, 0.0609]], "relaxed_in": "r²SCAN", "starting_structure": "a measured one from the Crystallography Open Database"}, "ground_state": {"method": "r²SCAN", "program": "our DFT code", "energy_above_hull_meV_per_atom": 0, "magnetic_order": "none"}, "notes_on_the_results": {"notes": ["As the Fermi level rises through the gap, the defect's charge goes from +1 to −1. (+1/−1) lies 1.89 eV above the valence-band top and 2.60 eV below the conduction-band bottom. It takes more than one electron at once (negative U), and there the charge 0 lies 0.74 eV higher.", "Counting from the valence-band top, the study from r²SCAN's energies, in HSE06's gap of 3.8 eV, has (+1/−1) at 1.45 eV. That puts (+1/−1) 2.38 eV below HSE06's conduction-band bottom.", "At a charge of +1, it has 1 S at 1.33 Å. At a charge of −1, it has 1 B at 1.20 Å, and one B atom has moved 1.0 Å towards it."]}, "run_times": {"this_property": ["Our DFT code, r²SCAN DFPT permittivity and Born charges with their ground state (28 atoms, 20 k-points, 80-point k-mesh for the density and further k-points of its own for the field's response): 1.7 min on 16 vCPUs (AMD EPYC).", "Our DFT code, RPA@r²SCAN dielectric matrix at one q-point with its ground state (28 atoms, 3 k-points, 2,219 empty bands, 100 eV screening cutoff): 81 s on 16 vCPUs (AMD EPYC).", "Our DFT code, DD-RSH-CAM single point (28 atoms, 12 k-points): 77 s on 16 vCPUs (Intel Xeon 6975P-C).", "Our DFT code, DD-RSH-CAM's screened stand-in single point with band energies (28 atoms, 12 k-points, bands at 1 k-point): 2.4 min on 16 vCPUs (AMD EPYC).", "Our DFT code, r²SCAN single point (28 atoms, 20 k-points): 17 s on 4 vCPUs (AMD EPYC).", "Our DFT code, HSE06 single point with band energies (28 atoms, 12 k-points, bands at 1 k-point): 1.8 min on 16 vCPUs (AMD EPYC).", "Our DFT code, r²SCAN single point with band energies (28 atoms, 40 k-points, bands at 4 k-points): 12 s on 16 vCPUs (AMD EPYC).", "Our DFT code, r²SCAN DFPT Γ-point phonons, permittivity and Born charges with their ground state (28 atoms, 20 k-points, 80-point k-mesh for the density and further k-points of its own for the field's response): 2.5 min on 16 vCPUs (AMD EPYC).", "pydefect, finite-size charge corrections, 20 runs: 2 to 7 s each on 4 vCPUs, summing to 79 s.", "Its runs, timed or not, include those on the perfect crystal, and the semilocal search for the defect's structures."]}}